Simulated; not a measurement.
{"formula": "CsPaSe2Cl", "space_group": "P2_1/m", "property": "magnetic ground state among collinear orders", "method": {"name": "r²SCAN+rVV10", "program": "dft", "known_error": "On compounds of Ce, Yb and the actinides in our tests, it told rightly whether a magnet has a net moment or is an antiferromagnet in 29 of 41, and gave moments to 30 of 43 that have no magnetic order. Its competing phases and elements may have used any of our builds. Put on one zero, their energies agreed within 0.13 meV per atom in nine of ten, but about one magnetic run in fifty ended in another state."}, "notes": ["The moments are spins alone, and a site's is that within a sphere whose radius is about 0.4 of its atom's shortest bond.", "The values with spin–orbit coupling rest on a further run, with no atom moved and the spins started along c. All the others leave it out.", "Few compounds of Pa have been made, so a missing competing phase is likelier than usual.", "A partly filled 5f shell has several states in r²SCAN, and a calculation can end in one that is up to 0.1 eV per atom above the lowest, with another gap and another ranking of the magnetic orders.", "The moments on protactinium are the spins alone, without the orbital moment, which opposes the spin and is usually as large or larger. The real moments on protactinium, and their order, may be quite different, or they may vanish.", "r²SCAN puts the filled 5f levels of protactinium too high and the empty ones too low, so the real gap may be much wider than r²SCAN's.", "With spin–orbit coupling a gap in r²SCAN+rVV10 is usually too narrow, so it needn't be nearer the real one than the gap without."], "caution": "Some of these results are doubtful; see the notes after them.", "values": {"magnetic_order": "antiferromagnetic", "kind_of_order_is_decided_in_this_method": false, "net_moment_μB_per_formula_unit": 0.0, "site_moments_μB": {"Pa": [0.93, -0.93]}, "with_spin_orbit": {"sizes_of_spin_moments_μB": {"Pa": 0.85}}, "without_it_on_the_same_k_points": {"sizes_of_spin_moments_μB": {"Pa": 0.93}}, "list_of_orders": [{"order": "the ground state's order (spins opposed in all of the Pa–Pa pairs at 4.25 Å, half at 4.32 Å, half at 7.29 Å and half at 8.21 Å)", "energy_meV_per_magnetic_atom": -0.7}, {"order": "spins opposed in none of the Pa–Pa pairs at 4.25 Å, none at 4.32 Å, all at 7.29 Å and all at 8.21 Å", "energy_meV_per_magnetic_atom": 0.0}, {"order": "spins opposed in none of the Pa–Pa pairs at 4.25 Å, none at 4.32 Å, all at 7.29 Å and none at 8.21 Å", "energy_meV_per_magnetic_atom": 0.0}, {"order": "parallel spins", "energy_meV_per_magnetic_atom": 0}]}, "structure": {"cell": {"a": 9.139, "b": 4.256, "c": 9.489, "beta": 102.68}, "sites": [["Cs", "2e", 0.1799, 0.25, 0.2899], ["Pa", "2e", 0.6794, 0.25, 0.1424], ["Se", "2e", 0.1338, 0.25, 0.8967], ["Se", "2e", 0.5342, 0.25, 0.8349], ["Cl", "2e", 0.7939, 0.25, 0.4251]], "relaxed_in": "r²SCAN+rVV10", "starting_structure": "a calculated one from the Alexandria database"}, "ground_state": {"method": "r²SCAN+rVV10", "program": "dft", "energy_above_hull_meV_per_atom": 45}, "notes_on_the_results": {"notes": ["By their coarse meshes of k-points, the list's energies can be several meV off.", "The lowest orders that were compared lie within 1 meV per magnetic atom of each other, so in this method the crystal would order only below about 10 K, if at all, unless other pairs of spins couple more strongly.", "The crystal's relaxation moved far from the starting structure.", "The magnetic order is undecided, since the lowest states are too close to rank with confidence. One of them has a net moment of 1.0 μB per formula unit, and the values are for another. Spins are opposed in all of the Pa–Pa pairs at 4.26 Å and in half at 4.32 Å. The spins form alternating (012) layers, 3.1 Å apart.", "This is the lowest state found from ten collinear starts. The list's distances and energies, per Pa, are from rougher runs with fewer k-points, on the structure relaxed from parallel spins. With the two compared states relaxed and with the full k-points, this state lies 0.8 meV per Pa below parallel spins. The gap depends on the order: in r²SCAN+rVV10 and on the same k-points, another state, with a net moment of 1.0 μB per formula unit, has a gap that is 0.11 eV narrower. The list leaves out further states, from 0.0 up."]}}